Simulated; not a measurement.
{"formula": "ZnAl10O16", "space_group": "R3m", "property": "surface energy and band edges", "of": {"face": "(1 1 -2 0)", "termination": "half a plane of Al4O8, with ZnAl6O8 at 1.40 Å beneath it as cut"}, "method": {"name": "r²SCAN on a slab, with HSE06 for the band edges that are marked so", "program": "dft", "known_error": "In our tests on ten faces, ionisation energies were on average 0.4 eV off in HSE06 and 0.8 in r²SCAN, and up to 1.1 and 1.7 too low (MgO), and seven faces' affinities 0.3 and 0.4 eV off on average, and up to 0.9 and 1.2; the surface energy is untested."}, "notes": ["The band edges are the crystal's own, and leave out the face's states in the gap.", "The cut leaves half of one plane on each side, and a face that ends in a whole plane can have very different values.", "The cut breaks 18.1 Al–O (1.75 to 2.01 Å) and 2.3 Zn–O (1.93 Å) bonds per nm², for the two new faces together.", "The slab is bare and stoichiometric. A learned potential (PET-OMat) chose its cut and starting positions, from which r²SCAN relaxed it, with its middle held. A reconstruction may have been missed.", "The remaining notes are on the crystal's structure and ground state.", "The gap in r²SCAN is typically 20 to 30% too narrow, by our tests."], "caution": "Some of these results are doubtful; see the notes after them.", "values": {"surface_energy_J_per_m2": 1.9, "ionisation_energy_eV": 7.38, "electron_affinity_eV": 2.05, "ionisation_energy_hse06_eV": 8.19, "electron_affinity_hse06_eV": 1.78, "gap_at_face_eV": 4.24, "filled_surface_states_above_valence_top_eV": 0.21, "empty_surface_states_below_conduction_bottom_eV": 0.88, "tensile_surface_stress_averaged_over_directions_N_per_m": 0.3, "outer_atoms_move_out_from_slab_middle_A": {"O": {"least": -0.44, "greatest": 0.26}, "Al": {"least": -0.31, "greatest": -0.15}}}, "structure": {"cell": {"a": 5.656, "c": 27.116}, "sites": [["Zn", "3a", 0, 0, 0.0002], ["Al", "3a", 0, 0, 0.1185], ["Al", "3a", 0, 0, 0.3118], ["Al", "3a", 0, 0, 0.5001], ["Al", "3a", 0, 0, 0.6213], ["Al", "9b", 0.1615, 0.8385, 0.8895], ["Al", "9b", 0.1686, 0.8314, 0.3968], ["O", "3a", 0, 0, 0.1874], ["O", "3a", 0, 0, 0.4344], ["O", "3a", 0, 0, 0.6878], ["O", "3a", 0, 0, 0.9273], ["O", "9b", 0.1542, 0.8458, 0.2676], ["O", "9b", 0.165, 0.835, 0.7629], ["O", "9b", 0.166, 0.834, 0.5237], ["O", "9b", 0.1875, 0.8125, 0.0217]], "relaxed_in": "r²SCAN", "starting_structure": "a calculated one from the Materials Project", "slab": {"atoms": 162, "thickness_A": 17.0, "surface_cell": {"a": 9.61, "b": 9.8, "gamma": 109.9}}}, "ground_state": {"method": "r²SCAN", "program": "dft", "energy_above_hull_meV_per_atom": 29, "magnetic_order": "none"}, "notes_on_the_results": {"notes": ["Relaxing forms new Al–O bonds of 1.82 Å in place of severed ones.", "It moves Al atoms by up to 1.5 Å, so the values are of a face that has rearranged, and may no longer end as it was cut."]}, "run_times": {"this_property": ["The learned potential PET-OMat, first guess at the structure, which DFT may not use (27 atoms): 12 s on 4 vCPUs (AMD EPYC).", "The learned potential PET-OMat, screening and relaxations of candidate slabs, 8 runs: from 11 s (at most 128 atoms) to 6.5 min (at most 128 atoms, 9 faces) on 16 vCPUs, summing to 26 min.", "r²SCAN single point, 21 runs: from 14 s (27 atoms, 88 k-points) to 9.5 min (216 atoms, 30 k-points, cell with vacuum) on 16 vCPUs (AMD EPYC), summing to 61 min.", "r²SCAN single point, 5 runs (27 atoms): from 24 s (48 k-points) to 41 s (80 k-points) on 4 vCPUs (AMD EPYC), summing to 2.5 min.", "r²SCAN relaxation in a fixed cell, 2 runs (4 k-points, cell with vacuum): 39 s (108 atoms, 5 steps) and 1.7 min (162 atoms, 6 steps) on 16 vCPUs (AMD EPYC).", "r²SCAN single point with band energies (162 atoms, 9 k-points, bands at 14 k-points, cell with vacuum): 3.2 min on 16 vCPUs (AMD EPYC).", "r²SCAN single point with band energies, 2 runs (27 atoms, bands at 1 k-point): 14 s (25 k-points) and 16 s (32 k-points) on 4 vCPUs (AMD EPYC).", "HSE06 single point with band energies (27 atoms, 25 k-points, bands at 1 k-point): 23 s on 16 vCPUs (Intel Xeon).", "HSE06 single point (108 atoms, 4 k-points, cell with vacuum): 88 min on 16 vCPUs (AMD EPYC).", "Together these used 48 vCPU-hours.", "These runs were for 7 cuts of its faces together."]}}